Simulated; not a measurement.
{"material": "amorphous SiO₂/largely crystalline HfO₂ with an oxide layer of 75% Ga and 25% Be", "family": "dipole layers between amorphous silica and largely crystalline hafnia", "design": {"dopant": "Be", "codopant": "Ga", "share": 75}, "added_cations_1e14_per_cm2": {"Be": 1.81, "Ga": 5.44}, "method": "Learned potentials made this structure. NEP89 quenched the two films, and PET-MAD relaxed them, and then, with every mass set to 25 u, melted the middle of the stack at 5000 K, held it at 3200 K for 4.5 ps, cooled it to 1400 K in 9 ps and then to 100 K, and relaxed it. r²SCAN at 500 eV (PAW, Γ point, dipole correction) then relaxed it for up to 12 steps, towards 0.12 eV/Å. Atoms tagged 0 stayed where the potentials put them, and those tagged 2 moved as one body. The undoped stacks' and crystalline oxides' values were calculated beforehand in the DFT code, with the same PAW files. A threshold shift is the vacuum step of a blank, which is the same stack with a layer of HfO₂, less this stack's.", "check_against_measurements": "This method missed its check: for six elements, differences between mean shifts were 0.32 V off, where 0.25 was allowed and predicting no change gives 0.44. That supports a large change's direction, and not its size. The other quantities are unchecked. No measured shift was compared for Be. No measured shift was compared for Ga.", "limits": "There is no silicon channel, gate metal or fixed charge, and the layer was put at the interface by hand. The potentials have no explicit long-range electrostatics. PET-MAD's energies favour large dipoles more than r²SCAN's do, so it probably exaggerates differences between layers. The slab's free faces can set its gap. The melt's height is fixed by an assumed volume for each oxide, which the added thickness mostly repeats.", "note": "This is one small glass. Its step scatters from glass to glass by 0.6 to 1.2 V, depending on the layer, so only the mean of many is a prediction. A state's shares are as the DFT code divides it among the atoms, and another division would give other shares.", "zero_of_the_shifts": "The blank only adds HfO₂ to HfO₂, which should shift nothing, yet its vacuum step lies 0.26 ± 0.05 V from that of the stack with no layer, for an unknown cause. So the zero of these shifts is unsure by about that much, and those from the blank were mostly more negative than the measured ones.", "threshold_shift_of_all_cells_V": {"mean": 0.163, "standard_error": 0.08, "cells": 128, "mean_from_the_stack_with_no_layer": 0.428}, "r2SCAN": {"vacuum_step_hafnia_less_silica_eV": -0.933, "slab_gap_eV": 3.69, "highest_filled_state_shares": {"O": 0.95, "Si": 0.0, "Hf": 0.05, "Ga": 0.0, "Be": 0.0}, "lowest_empty_state_shares": {"O": 0.59, "Si": 0.06, "Hf": 0.1, "Ga": 0.24, "Be": 0.01}, "threshold_shift_V": -0.587, "largest_force_left_eV_per_angstrom": 0.188, "dopants": {"Be": {"effective_coordination_number": 2.64, "oxygen_bond_angstrom": 1.511, "share_of_its_oxygens_on_Si": 0.6, "share_of_its_oxygens_on_Hf": 0.2}, "Ga": {"effective_coordination_number": 3.97, "oxygen_bond_angstrom": 1.847, "share_of_its_oxygens_on_Si": 0.41, "share_of_its_oxygens_on_Hf": 0.64}}, "Si_O_Si_bridges": 42, "oxygens_on_one_Si": 12, "O_O_bonds": 0}, "structure_from_the_learned_potentials": {"cell_angstrom": [10.5, 10.5, 29.0], "elements": "O Si O Si O O O Si O O Si Si O O Si Si O Si O Si O O O O O O Si O O Si Si O Si O O O O O O O O O Si O Si Si Si Si O O O O O O O O Si Si O O O O Si Si O O Si O O O O Si O O Hf O Hf O O O O O O O Hf Hf O Hf O O O O O O O O O O O Hf O Hf O O O Hf Hf O Hf O Hf O O O O Hf O O O O O Hf Hf Hf O Hf O Hf O O O O O Hf Hf O Hf Hf Hf O Hf O Hf O Ga O Ga Ga O O O O O O Be O Ga Be Ga Ga O O O", "tags": "1001101011100111000101100011100111001000000110010111100010001011001111101211211111111112221221112222222121112221222121212221111122212112222111221111111111111111111", "positions_angstrom": [[7.804, 2.543, 12.301], [8.084, 5.656, 6.862], [2.458, 1.23, 8.058], [1.642, 0.599, 12.21], [4.261, 5.975, 10.113], [4.621, 7.228, 5.767], [2.512, 3.08, 10.087], [8.967, 0.831, 7.446], [5.172, 6.294, 12.501], [7.416, 9.981, 10.916], [2.376, 3.262, 11.666], [7.81, 8.662, 7.064], [7.625, 8.585, 8.697], [7.133, 8.276, 13.077], [4.742, 5.144, 11.366], [6.566, 9.208, 9.803], [8.011, 5.58, 8.491], [2.859, 3.557, 6.029], [8.404, 7.239, 6.535], [5.735, 7.828, 12.317], [5.014, 1.647, 7.505], [9.995, 10.362, 15.538], [0.88, 3.7, 12.075], [6.356, 9.006, 6.432], [0.539, 3.223, 8.227], [4.599, 8.04, 8.231], [6.354, 2.622, 11.527], [9.36, 4.733, 10.734], [9.295, 2.101, 14.593], [5.016, 5.669, 6.181], [3.93, 6.607, 8.657], [10.011, 9.449, 11.256], [1.252, 7.401, 9.482], [3.504, 4.359, 12.075], [9.648, 1.973, 6.498], [4.716, 5.544, 7.759], [1.202, 0.686, 10.66], [10.43, 6.488, 9.215], [6.643, 5.344, 6.097], [5.637, 10.237, 9.02], [2.336, 6.854, 8.415], [2.965, 3.714, 7.641], [6.07, 1.26, 8.652], [8.283, 7.02, 10.831], [0.12, 1.08, 14.667], [10.417, 3.417, 6.708], [4.815, 8.59, 6.701], [3.429, 9.466, 13.962], [9.85, 0.458, 8.741], [4.735, 8.493, 13.469], [2.554, 9.82, 12.672], [5.339, 1.9, 12.522], [1.972, 7.24, 10.888], [3.967, 4.629, 5.434], [7.546, 1.38, 8.005], [0.984, 8.976, 9.306], [8.292, 3.116, 13.743], [3.644, 0.997, 6.916], [3.87, 9.921, 6.486], [9.304, 4.615, 6.477], [6.036, 4.218, 11.304], [1.226, 3.705, 5.726], [8.97, 6.01, 9.765], [10.146, 4.743, 12.131], [8.76, 9.914, 6.659], [3.258, 1.998, 5.67], [0.138, 10.168, 9.937], [6.578, 2.686, 17.49], [6.16, 2.095, 10.022], [5.648, 8.2, 10.768], [4.422, 0.054, 14.616], [2.073, 2.758, 8.593], [2.706, 6.588, 13.469], [3.208, 9.145, 21.744], [6.309, 9.232, 14.962], [1.72, 4.542, 15.321], [1.456, 8.031, 22.029], [1.367, 7.751, 19.949], [10.308, 8.285, 17.996], [1.522, 1.567, 15.21], [7.13, 3.298, 14.883], [8.444, 2.323, 19.893], [1.852, 3.105, 17.597], [4.629, 5.263, 19.742], [3.316, 3.624, 19.283], [3.316, 6.916, 19.394], [4.978, 2.61, 19.874], [10.207, 0.118, 23.132], [8.455, 4.216, 23.558], [4.954, 4.215, 23.566], [6.502, 5.714, 17.552], [8.458, 1.41, 23.507], [1.458, 9.47, 23.556], [6.844, 0.611, 14.946], [8.434, 5.272, 19.782], [2.633, 8.793, 15.173], [10.206, 9.146, 21.743], [8.455, 9.468, 23.558], [4.956, 6.658, 23.509], [3.208, 5.365, 23.134], [10.203, 1.368, 21.548], [3.208, 0.115, 23.135], [1.453, 6.66, 23.501], [7.635, 0.231, 17.777], [1.452, 1.411, 23.505], [10.35, 2.072, 19.135], [9.797, 6.611, 19.373], [2.092, 5.284, 19.297], [6.706, 0.116, 23.134], [3.209, 3.896, 21.743], [8.454, 2.78, 22.032], [8.007, 7.797, 19.403], [6.702, 3.897, 21.745], [3.208, 1.369, 21.552], [4.957, 9.467, 23.562], [5.582, 4.436, 16.337], [6.701, 6.619, 21.552], [3.958, 4.228, 17.431], [6.704, 9.147, 21.742], [1.528, 2.805, 19.988], [10.206, 6.618, 21.548], [8.455, 8.031, 22.032], [6.705, 5.365, 23.136], [9.723, 8.515, 16.17], [5.274, 8.814, 16.668], [6.568, 5.927, 19.508], [0.175, 7.104, 15.304], [6.592, 8.989, 18.355], [1.459, 4.218, 23.558], [3.207, 6.619, 21.551], [4.96, 1.41, 23.511], [10.315, 5.582, 17.8], [8.457, 6.657, 23.502], [7.985, 1.743, 16.455], [1.618, 5.149, 17.299], [10.207, 3.894, 21.743], [4.956, 8.029, 22.033], [1.458, 2.78, 22.031], [10.207, 5.366, 23.131], [2.972, 9.08, 18.395], [6.631, 1.592, 19.329], [0.406, 0.286, 18.949], [4.955, 2.779, 22.035], [6.705, 1.371, 21.551], [2.584, 2.867, 15.867], [7.749, 8.461, 16.101], [3.442, 8.448, 16.759], [8.474, 8.657, 11.585], [2.912, 6.753, 17.32], [9.578, 2.377, 17.324], [0.386, 6.116, 12.647], [0.325, 0.645, 13.132], [9.178, 4.423, 13.398], [5.266, 7.709, 19.536], [4.145, 6.174, 13.88], [5.759, 10.327, 19.405], [5.299, 1.673, 14.296], [1.799, 6.732, 12.209], [1.208, 6.004, 14.378], [1.213, 9.249, 18.838], [4.349, 2.825, 15.318], [2.609, 1.882, 12.456], [4.912, 5.762, 15.067]]}, "structure_after_r2SCAN": {"cell_angstrom": [10.5, 10.5, 29.0], "elements": "O Si O Si O O O Si O O Si Si O O Si Si O Si O Si O O O O O O Si O O Si Si O Si O O O O O O O O O Si O Si Si Si Si O O O O O O O O Si Si O O O O Si Si O O Si O O O O Si O O Hf O Hf O O O O O O O Hf Hf O Hf O O O O O O O O O O O Hf O Hf O O O Hf Hf O Hf O Hf O O O O Hf O O O O O Hf Hf Hf O Hf O Hf O O O O O Hf Hf O Hf Hf Hf O Hf O Hf O Ga O Ga Ga O O O O O O Be O Ga Be Ga Ga O O O", "tags": "1001101011100111000101100011100111001000000110010111100010001011001111101211211111111112221221112222222121112221222121212221111122212112222111221111111111111111111", "positions_angstrom": [[7.687, 2.54, 12.376], [8.084, 5.656, 6.862], [2.458, 1.23, 8.058], [1.499, 0.692, 12.234], [4.262, 5.989, 10.109], [4.621, 7.228, 5.767], [2.476, 3.102, 10.094], [8.967, 0.831, 7.446], [5.081, 6.364, 12.517], [7.414, 10.0, 10.896], [2.329, 3.331, 11.673], [7.81, 8.662, 7.064], [7.625, 8.585, 8.697], [7.032, 8.352, 13.068], [4.71, 5.184, 11.389], [6.566, 9.209, 9.8], [8.011, 5.58, 8.491], [2.859, 3.557, 6.029], [8.404, 7.239, 6.535], [5.647, 7.904, 12.315], [5.014, 1.647, 7.505], [10.016, 10.304, 15.512], [0.869, 3.866, 12.077], [6.356, 9.006, 6.432], [0.539, 3.223, 8.227], [4.599, 8.04, 8.231], [6.27, 2.636, 11.547], [9.296, 4.771, 10.772], [9.072, 2.07, 14.718], [5.016, 5.669, 6.181], [3.93, 6.607, 8.657], [9.98, 9.432, 11.271], [1.246, 7.399, 9.473], [3.472, 4.404, 12.088], [9.648, 1.973, 6.498], [4.716, 5.544, 7.759], [1.088, 0.744, 10.676], [10.43, 6.488, 9.215], [6.643, 5.344, 6.097], [5.637, 10.237, 9.02], [2.336, 6.854, 8.415], [2.965, 3.714, 7.641], [6.07, 1.26, 8.652], [8.25, 7.059, 10.808], [-0.002, 1.18, 14.777], [10.417, 3.417, 6.708], [4.815, 8.59, 6.701], [3.243, 9.509, 13.902], [9.85, 0.458, 8.741], [4.606, 8.603, 13.414], [2.349, 9.853, 12.625], [5.199, 1.944, 12.507], [1.936, 7.2, 10.881], [3.967, 4.629, 5.434], [7.546, 1.38, 8.005], [0.984, 8.976, 9.306], [8.162, 3.134, 13.817], [3.644, 0.997, 6.916], [3.87, 9.921, 6.486], [9.304, 4.615, 6.477], [5.993, 4.247, 11.339], [1.226, 3.705, 5.726], [8.955, 6.035, 9.772], [10.06, 4.805, 12.183], [8.76, 9.914, 6.659], [3.258, 1.998, 5.67], [0.107, 10.155, 9.949], [6.18, 2.948, 17.528], [6.129, 2.108, 10.027], [5.608, 8.231, 10.753], [4.137, 0.156, 14.573], [2.073, 2.758, 8.593], [2.574, 6.664, 13.425], [2.635, 9.587, 21.826], [6.058, 9.364, 14.991], [1.446, 4.701, 15.388], [0.883, 8.473, 22.112], [0.856, 8.152, 20.019], [9.806, 8.641, 18.044], [1.302, 1.791, 15.426], [6.996, 3.445, 14.924], [7.878, 2.703, 19.972], [1.299, 3.549, 17.68], [4.014, 5.615, 19.77], [2.72, 3.982, 19.304], [2.745, 7.264, 19.444], [4.45, 3.033, 19.946], [9.634, 0.56, 23.214], [7.882, 4.658, 23.64], [4.381, 4.657, 23.648], [5.979, 5.937, 17.706], [7.885, 1.852, 23.589], [0.885, 9.912, 23.638], [6.534, 0.754, 15.011], [7.854, 5.665, 19.938], [2.449, 8.802, 15.09], [9.632, 9.588, 21.825], [7.882, 9.91, 23.64], [4.382, 7.1, 23.591], [2.634, 5.807, 23.216], [9.63, 1.81, 21.63], [2.635, 0.557, 23.217], [0.88, 7.102, 23.583], [7.145, 0.462, 17.857], [0.879, 1.853, 23.587], [9.819, 2.358, 19.304], [9.212, 6.975, 19.49], [1.508, 5.662, 19.253], [6.133, 0.558, 23.217], [2.636, 4.338, 21.826], [7.881, 3.222, 22.114], [7.494, 8.206, 19.554], [6.129, 4.339, 21.827], [2.635, 1.811, 21.634], [4.384, 9.909, 23.644], [5.252, 4.6, 16.43], [6.128, 7.061, 21.635], [3.589, 4.208, 17.433], [6.13, 9.589, 21.824], [0.941, 3.226, 20.078], [9.633, 7.06, 21.63], [7.882, 8.473, 22.114], [6.132, 5.807, 23.218], [9.502, 8.55, 16.164], [4.993, 9.001, 16.718], [5.965, 6.252, 19.643], [0.15, 7.036, 15.623], [6.06, 9.358, 18.534], [0.886, 4.66, 23.64], [2.634, 7.061, 21.633], [4.386, 1.852, 23.593], [9.651, 5.948, 17.886], [7.884, 7.099, 23.584], [7.581, 1.942, 16.535], [0.945, 5.545, 17.266], [9.634, 4.336, 21.825], [4.383, 8.471, 22.116], [0.885, 3.222, 22.113], [9.634, 5.808, 23.214], [2.487, 9.314, 18.3], [6.059, 1.989, 19.417], [0.028, 0.624, 19.148], [4.382, 3.221, 22.117], [6.132, 1.813, 21.633], [2.345, 3.174, 16.079], [7.57, 8.558, 15.901], [3.137, 8.579, 16.75], [8.416, 8.671, 11.638], [2.543, 6.937, 17.358], [9.143, 2.543, 17.445], [0.203, 6.246, 12.702], [0.229, 0.842, 13.205], [9.126, 4.384, 13.439], [4.715, 8.055, 19.62], [4.004, 6.252, 13.841], [5.18, 10.726, 19.495], [4.967, 1.792, 14.284], [1.652, 6.766, 12.199], [1.117, 6.149, 14.399], [0.754, 9.584, 18.823], [4.09, 2.977, 15.314], [2.502, 1.948, 12.473], [4.673, 5.91, 15.094]]}, "run_times": ["melt and quench of 2 cells with the learned potential PET-MAD, 64 runs (163 atoms): 2,956 to 6,486 s each on 4 vCPUs (AMD EPYC).", "r²SCAN relaxation, 128 runs (163 atoms): 114 to 1,093 s each on 16 vCPUs (AMD EPYC, Intel Xeon).", "HSE06 single point, 4 runs (163 atoms): 380 to 1,127 s each on 16 vCPUs (AMD EPYC, Intel Xeon)."]}